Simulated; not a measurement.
{"formula": "InV3O8", "space_group": "P1", "property": "electronic permittivity and Born charges", "method": {"name": "HSE06 perturbation theory, with the ions held, on the structure from r²SCAN+U (U = 1 eV on V), in its magnetic order", "program": "dft", "known_error": "In our tests of HSE06 on 15 magnetic insulators, beside four in which it gave no value or didn't finish, the electronic permittivity was typically 6% from the measured one, and no crystal's mean error was much over 10%, except in two compounds of Eu, whose values were 20 and 51% too high."}, "notes": ["The indices and the reflectance, at normal incidence, hold well below the gap and above the vibrations, and the polarisability is by Clausius and Mossotti's relation. A single permittivity is a mean over directions, and the single index and the reflectance follow from the mean electronic permittivity. The principal indices are listed lowest first, and the birefringence is their spread.", "Tensors have x along a and y in the plane of a and b, and a Born tensor is that of the atom at its site's listed position, with a row for each direction of the field. An element's sites are numbered in the structure's order.", "The structure's stability wasn't tested in HSE06.", "The remaining notes are on the crystal's structure and ground state.", "r²SCAN+U can choose the wrong magnetic order, or give one to a crystal that really has none.", "A U can give moments to a compound with one d electron that really has none, as it does the metal SrVO₃, and VO₂, whose ions really pair."], "caution": "Some of these results are doubtful; see the notes after them.", "structure": {"cell": {"a": 3.83, "b": 6.372, "c": 6.669, "alpha": 73.95, "beta": 89.73, "gamma": 72.76}, "sites": [["In", "1a", 0, 0, 0], ["V", "1a", 0.6109, 0.7723, 0.4014], ["V", "1a", 0.6499, 0.596, 0.9682], ["V", "1a", 0.9169, 0.167, 0.4214], ["O", "1a", 0.0674, 0.8628, 0.3628], ["O", "1a", 0.1934, 0.6276, 0.997], ["O", "1a", 0.4476, 0.1055, 0.3828], ["O", "1a", 0.565, 0.8722, 0.0656], ["O", "1a", 0.6637, 0.6689, 0.7095], ["O", "1a", 0.7458, 0.5009, 0.3748], ["O", "1a", 0.8506, 0.304, 0.0768], ["O", "1a", 0.9428, 0.1143, 0.6791]], "relaxed_in": "r²SCAN+U (U = 1 eV on V)", "starting_structure": "a calculated one from the Alexandria database"}, "values": {"electronic_permittivity": 4.96, "refractive_index": 2.23, "principal_refractive_indices": [2.146, 2.198, 2.332], "birefringence": 0.186, "reflectance_below_the_gap": 0.145, "electronic_polarisability_Å3_per_formula_unit": 20.2, "electronic_permittivity_tensor": [[4.81, -0.23, -0.13], [-0.23, 5.35, 0.04], [-0.13, 0.04, 4.72]], "born_charges_e": [{"site": "In", "mean": 3.75, "tensor": [[3.19, -0.63, 0.01], [-0.03, 4.06, 0.26], [0.01, -0.11, 3.99]]}, {"site": "V1", "mean": 4.94, "tensor": [[4.37, -0.1, -0.24], [-0.03, 5.89, 0.47], [0.01, 0.51, 4.55]]}, {"site": "V2", "mean": 5.28, "tensor": [[6.17, -0.68, -0.6], [-1.26, 4.61, -0.1], [-0.71, -0.55, 5.08]]}, {"site": "V3", "mean": 4.7, "tensor": [[4.84, -0.02, 0.18], [-0.01, 4.49, -0.29], [0.02, 0.45, 4.77]]}, {"site": "O1", "mean": -2.49, "tensor": [[-3.68, 0.09, 0.06], [0.02, -2.24, -0.37], [0.01, -0.3, -1.56]]}, {"site": "O2", "mean": -2.38, "tensor": [[-4.88, 0.81, 0.29], [0.95, -1.44, -0.23], [0.59, -0.21, -0.84]]}, {"site": "O3", "mean": -2.72, "tensor": [[-4.14, -0.02, -0.02], [-0.01, -2.87, 0.14], [0.01, 0.01, -1.14]]}, {"site": "O4", "mean": -2.3, "tensor": [[-2.24, 0, 0.03], [-0.06, -2.4, -0.49], [-0.05, -0.45, -2.27]]}, {"site": "O5", "mean": -2.0, "tensor": [[-0.86, -0.08, 0.64], [0.03, -0.53, -0.11], [0.35, 0.03, -4.62]]}, {"site": "O6", "mean": -2.23, "tensor": [[-0.72, 0.09, 0.06], [0.01, -4.36, -0.38], [-0.03, -0.55, -1.62]]}, {"site": "O7", "mean": -2.49, "tensor": [[-1.08, 0.51, -0.25], [0.38, -4.12, 1.04], [-0.19, 1.39, -2.27]]}, {"site": "O8", "mean": -2.05, "tensor": [[-0.97, 0.05, -0.15], [0.01, -1.1, 0.05], [-0.02, -0.21, -4.07]]}]}, "ground_state": {"method": "r²SCAN+U", "program": "dft", "energy_above_hull_meV_per_atom": 88, "magnetic_order": "ferromagnetic", "kind_of_order_is_decided_in_this_method": false}, "notes_on_the_results": {"notes": ["Where the gap without exact exchange is narrow or closed, as it is here, HSE06's electronic permittivity can be far off.", "The remaining notes are on the crystal's structure and ground state.", "The crystal's relaxation began in space group Cm with 12 atoms in the primitive cell, and didn't keep that symmetry."]}, "run_times": {"this_property": ["HSE06 single point (12 atoms, 72 k-points, spin-polarised): 7.2 min on 16 vCPUs (Intel Xeon).", "HSE06 DFPT permittivity and Born charges with their ground state (12 atoms, 72 k-points, further k-points of its own for the field's response, spin-polarised): 4.9 min on 32 vCPUs (AMD EPYC).", "Together these used 4.5 vCPU-hours."]}}